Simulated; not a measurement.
{"formula": "Cs2USe3", "space_group": "Cmcm", "property": "band gap", "method": {"name": "HSE06, without phonons or spin–orbit coupling", "program": "dft", "known_error": "We have no test on such magnets, and in our tests on four magnetic dioxides of actinides HSE06 missed the measured gap by 0.3 eV on average."}, "notes": ["Spin–orbit coupling, which is left out, splits a partly filled f shell, and may change this gap markedly.", "Coordinates of k are in the reciprocal axes of the conventional cell.", "The remaining notes are on the crystal's structure and ground state.", "A partly filled 5f shell has several states in r²SCAN, and a calculation can end in one that is up to 0.1 eV per atom above the lowest, with another gap and another ranking of the magnetic orders.", "The ground state's moments on uranium are the spins alone, without the orbital moments that spin–orbit coupling brings. The real moments on uranium, and their order, may be quite different, or they may vanish.", "r²SCAN puts the filled 5f levels of uranium too high and the empty ones too low, so the real gap may be much wider than r²SCAN's.", "r²SCAN+rVV10 can choose the wrong magnetic order, or give one to a crystal that really has none."], "structure": {"cell": {"a": 13.218, "b": 9.654, "c": 7.595}, "sites": [["Cs", "8g", 0.1542, 0.1633, 0.25], ["U", "4c", 0, 0.5835, 0.25], ["Se", "4c", 0, 0.8571, 0.25], ["Se", "8e", 0.3575, 0, 0]], "relaxed_in": "r²SCAN+rVV10", "starting_structure": "a calculated one, made by putting other elements into a structure from the Materials Project or the Crystallography Open Database and relaxing it with the learned potential PET-OMat"}, "values": {"band_gap_eV": 2.46, "gap_type": "indirect", "valence_top_at": "zone-boundary point k = (1, 0, 0)", "conduction_bottom_at": "zone-boundary point k = (1, 0, 0.5)", "least_direct_gap_eV": 2.62, "least_direct_gap_at": "zone-boundary point k = (1, 0, 0)", "band_gap_with_spin_orbit_eV": null}, "ground_state": {"method": "r²SCAN+rVV10", "program": "dft", "energy_above_hull_meV_per_atom": 40, "band_gap_eV": 0.78, "band_gap_with_spin_orbit_eV": 0.67, "magnetic_order": "antiferromagnetic"}, "notes_on_the_results": {"notes": ["HSE06 with spin–orbit coupling isn't set up here for magnets. The change that the coupling makes in r²SCAN+rVV10 would leave a gap of 2.35 eV, but what it does to this partly filled shell there needn't hold in HSE06.", "The remaining notes are on the crystal's structure and ground state.", "The crystal lies 40 meV per atom above another structure of this formula, one built by analogy with a form of K₂UTe₃, in space group C2/m."]}, "run_times": {"this_property": ["HSE06 single point with band energies, 2 runs (12 atoms, 3×3×3 k-mesh, spin-polarised): 5.8 min (bands at 1 k-point) and 13 min (bands at 7 k-points) on 16 vCPUs (Intel Xeon).", "HSE06 single point with band energies (12 atoms, 3×3×3 k-mesh, bands at 7 k-points, spin-polarised): 11 min on 32 vCPUs (Intel Xeon).", "PBEsol+U single point, 2 runs (12 atoms, 8 k-points, spin-polarised): 33 to 44 s each on 4 vCPUs (Intel Xeon).", "PBEsol+U search for the lowest filling of the orbitals (12 atoms, 8 k-points, spin-polarised, light settings): 94 s on 4 vCPUs (AMD EPYC).", "Together these used 11 vCPU-hours."]}}